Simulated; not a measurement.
{"title": "Dissociative adsorption, on Ru(0001), with a quarter layer of O in hcp hollows (2×2): RuCp₂ dissociates at its bond to Cp", "sort": "dissociative adsorption", "process": "Steps of this sort occur in chemical vapour and atomic layer deposition. These molecules and this surface are one of many combinations that were calculated for comparison, and need not be a working process.", "equation": "RuCp₂ → Ru(C₅H₅)* + C₅H₅*", "notation": "A star marks what is bound to the surface. Cp is cyclopentadienyl.", "surface": "Ru(0001), with a quarter layer of O in hcp hollows (2×2)", "molecules": ["RuCp₂, bis(cyclopentadienyl)ruthenium"], "series": [{"series": "on several surfaces: RuCp₂ dissociates at its bond to Cp", "what_changes": "the surface", "here": "Ru(0001), with a quarter layer of O in hcp hollows (2×2)"}, {"series": "on Ru(0001), with a quarter layer of O in hcp hollows (2×2): RuL₂ dissociates at its bond to L", "what_changes": "the ligand L", "here": "Cp"}], "method": {"slab": "The slab was cut from the bulk crystal, with 4 atomic layers. The lowest 2 are held at the bulk's places. The cell has r²SCAN+rVV10's own lattice constants. For this record DFT relaxed all but the 32 held atoms of the slab's 68 (Ru₆₄O₄), in a periodic cell of 10.79 by 10.79 Å at 120° (1.01 nm²) that is 27.5 Å high.", "dft": "Plane-wave PAW DFT in our DFT code, with a cutoff of 540 eV (around which the plane waves fade out), a 3×3 mesh of k-points shifted from Γ by 0.5 and 0.5 of a step, Gaussian smearing of 0.2 eV and a dipole correction. Each gas is one molecule in a box, at the same cutoff. Structures were converged on r²SCAN+rVV10's own forces, to 0.03 eV/Å unless a doubt says otherwise, by our optimiser, in which a learned potential only chooses the next point. Each energy is then a single point with a search for lower electronic states, magnetic ones included. The values in rev-vdW-DF2 and RPBE are such single points on r²SCAN+rVV10's structures, and not those methods' own minima or saddles. RPBE has no dispersion term, so can put a state that dispersion binds, as it does a large adsorbed molecule, far too high.", "search": "Paths were searched with the potential PET-MAD (PET-MAD-S 1.6, learned from r²SCAN without spin), with D3(BJ) added. From 16 choices of reacting atoms it relaxed 212 poses with the bonds half made, tried to climb from 37 of them to saddles, and drove the bonds from 20 other starts, and found 13 paths, repeats included. The choices were of these sorts: with the molecule's Ru brought to an O atom bonded to three Ru, and its C to a Ru atom bonded to nine Ru; with the molecule's Ru brought to an O atom bonded to three Ru, and its C to a Ru atom bonded to one O and nine Ru; over one Ru atom; with the molecule's Ru brought to a Ru atom bonded to one O and nine Ru, and its C to a Ru atom bonded to nine Ru; with the molecule's Ru brought to a Ru atom bonded to nine Ru, and its C to a Ru atom bonded to one O and nine Ru; with the molecule's Ru brought to a Ru atom bonded to one O and nine Ru, and its C to a Ru atom bonded to one O and nine Ru. A second learned potential made 159 further searches for saddles and relaxed 200 poses of the adsorbed gas. The path that is given began as the second potential's proposal. 8 of the lowest paths were then tried in DFT. The record gives one that runs downhill from the gas if there is one, and otherwise the lowest, preferring those without side reactions. Each saddle has a negative curvature in DFT, and was followed down on both sides. A lower path, or another reaction altogether, may exist. Any barrier between the gas and the path's start wasn't searched for in DFT.", "zero_point_terms": "They are harmonic, from the vibrations of 16 atoms at and around the reacting bonds, with all the others held. Each is for r²SCAN+rVV10's own states, and needn't suit a method whose value is between others. None is given for a value whose free molecule isn't wholly among those atoms.", "warnings": "The optimiser's points go through the program's interface for dynamics, which can warn of a trajectory's energy whenever the search jumps to an unrelated structure. A real change of electronic state at a given structure shows against its single point, and is then listed as a doubt."}, "known_errors": ["This sort of step missed our check against measurements. Against 10 barriers from the gas to the dissociation of H₂, CH₄ and NH₃ on elemental metals, derived from experiments, r²SCAN+rVV10 was off by 0.34 eV on average (55% of their mean size), and too low in 9. Of 24 differences over 0.3 eV between those cases, r²SCAN+rVV10 had the right sign in 24, and was off by 0.26 eV (35%) on average. Most of the references are for a rigid face, where ours relaxes. That of H₂ on Ru is on the way in from the gas, where ours is a later saddle. No precursor was checked.", "In 97 random steps of this kind, searched with one potential, a second search with twice the tries found a path more than 0.1 eV lower, or one with no barrier, in 16, where barriers averaged 0.9 eV. Three slower ones hadn't ended, and neither search can find a mechanism that wasn't among its routes.", "On our structures, mostly of non-metals, VASP's single points repeated 133 of r²SCAN+rVV10's barriers to 0.008 eV on average (1% of their mean size), and 159 reaction energies to 0.012 eV (1%). A finer k-mesh moved such values by under 0.01 eV on average (under 1%), and by 0.17 eV at most.", "Energies are electronic ones, extrapolated to no smearing, with no zero-point, thermal or entropy terms and no spin–orbit coupling. They hold for this slab and coverage, and the slab's size wasn't varied for this case."], "doubts": ["Some of these results are doubtful; see the notes after them."], "reacting_bonds": {"site_and_mechanism": "with the molecule's Ru brought to an O atom bonded to three Ru, and its C to a Ru atom bonded to one O and nine Ru (as the search began, since a pair that it drew together doesn't meet on the path)", "bonds_to_break": ["Ru69–C70", "Ru69–C71", "Ru69–C72", "Ru69–C73", "Ru69–C74"], "pairs_that_the_search_drew_together": ["Ru69–O66", "C70–Ru53"]}, "outcome": "Two saddles were found on the path.", "values": [{"quantity": "barrier, for a part of the step", "definition": "The energy of saddle 1 less that of the adsorbed complex. It's the path's largest rise from a minimum to a later saddle. The path itself starts 0.63 eV above the latter, and no barrier between those two was calculated.", "eV": {"r²SCAN+rVV10": 0.81, "rev-vdW-DF2": 0.88, "RPBE": 1.78}, "agreement": "The slab's 2 methods with dispersion span 0.07 eV, or 9% of r²SCAN+rVV10's value.", "zero_point_term_to_add_eV": {"r²SCAN+rVV10": -0.09}}, {"quantity": "saddle's energy from the gas, for a part of the step", "definition": "The energy of saddle 1 less that of the reactants apart. It's negative where the saddle lies below the gas's level.", "eV": {"r²SCAN+rVV10": -0.3, "rev-vdW-DF2": 0.01, "RPBE": 2.2}, "agreement": "The slab's 2 methods with dispersion lie on both sides of zero, and span 0.31 eV, or 103% of r²SCAN+rVV10's value. RPBE, without dispersion, has the opposite sign to r²SCAN+rVV10."}, {"quantity": "reverse barrier, for a part of the step", "definition": "The energy of saddle 1 less that of the path's end. It's the largest such rise on the way back from the path's end.", "eV": {"r²SCAN+rVV10": 0.72, "rev-vdW-DF2": 0.72, "RPBE": 0.55}, "agreement": "The slab's 2 methods with dispersion span 0.00 eV, or 0% of r²SCAN+rVV10's value.", "zero_point_term_to_add_eV": {"r²SCAN+rVV10": 0.0}}, {"quantity": "largest rise", "definition": "Each method's own largest rise from one state to a later one, between the reactants and the products, among the states that it calculated. In r²SCAN+rVV10 it's from the adsorbed complex to saddle 1.", "eV": {"r²SCAN+rVV10": 0.81, "rev-vdW-DF2": 0.88, "RPBE": 2.2}, "agreement": "The slab's 2 methods with dispersion span 0.07 eV, or 9% of r²SCAN+rVV10's value.", "zero_point_term_to_add_eV": {"r²SCAN+rVV10": -0.09}}, {"quantity": "adsorption energy", "definition": "The energy of the adsorbed complex less that of the reactants apart. It's negative where the gas binds, before it reacts. Only places near the reacting sites were searched.", "eV": {"r²SCAN+rVV10": -1.1, "rev-vdW-DF2": -0.87, "RPBE": 0.42}, "agreement": "The slab's 2 methods with dispersion agree on the sign, and span 0.23 eV, or 21% of r²SCAN+rVV10's value. RPBE, without dispersion, has the opposite sign to r²SCAN+rVV10."}, {"quantity": "reaction energy", "definition": "The energy of the path's end less that of the reactants apart. It's negative where the step releases energy. The product is the minimum in which this path ends, and may not be the lowest.", "eV": {"r²SCAN+rVV10": -1.01, "rev-vdW-DF2": -0.71, "RPBE": 1.65}, "agreement": "The slab's 2 methods with dispersion agree on the sign, and span 0.30 eV, or 30% of r²SCAN+rVV10's value. RPBE, without dispersion, has the opposite sign to r²SCAN+rVV10."}, {"quantity": "reaction energy to the lowest product found", "definition": "The same equation's energy, to the lowest product of a separate search over sites and conformers, which a learned potential proposed and DFT relaxed. No path to that product was calculated. This case's series take this value. Its route or site, before it relaxed: with the molecule's Ru brought to an O atom bonded to three Ru, and its C to a Ru atom bonded to one O and nine Ru. In it O66 is bonded to Ru69, Ru63, Ru59 and Ru64; C80 is bonded to H85, C81, C84 and Ru56; C81 is bonded to H86, C82, C80 and Ru51; C82 is bonded to H87, C81, C83 and Ru51; C83 is bonded to H88, C84, C82 and Ru52; C84 is bonded to H89, C83, C80 and Ru52.", "eV": {"r²SCAN+rVV10": -2.25, "rev-vdW-DF2": -1.95, "RPBE": 0.47}, "agreement": "The slab's 2 methods with dispersion agree on the sign, and span 0.30 eV, or 13% of r²SCAN+rVV10's value. RPBE, without dispersion, has the opposite sign to r²SCAN+rVV10."}], "notes": ["Where two minima follow each other on the path, the saddle between them wasn't located. They can differ in conformation or in bonding.", "No rate is given, since the barrier or the vibrations that were calculated don't support one."], "states": {"about": "All of these are r²SCAN+rVV10's, unless a key names another method. An atom's number is its place in the cell, and a bonded neighbour is any atom within about 1.3 times the sum of the covalent radii, which at a saddle can be a mere contact. Energies count from the surface before the step, with any arriving gas far away. An imaginary wavenumber is from DFT's curvature along a direction that the optimiser's model gave, so its size is a lower limit. Where a molecule has no bound empty level, its LUMO is a state of its box. A d band's centre is taken from 10 eV below the Fermi level to 5 eV above. The dipole is the whole cell's, and is positive where its positive end is on top.", "in_order": [{"state": "the surface before the step", "is": "a minimum", "bonded_neighbours_Å": {"Ru53": "O67 2.00, 9 Ru at 2.54 to 2.86", "O66": "Ru51 2.00, Ru63 2.00, Ru52 2.00"}, "bader_charges_e": {"Ru53": 0.24, "O66": -0.93}, "work_function_eV": 5.29, "d_band_centres_from_the_fermi_level_eV": {"Ru53": -1.88}, "dipole_e_Å": -0.09}, {"state": "the arriving gas", "is": "a molecule of RuC₁₀H₁₀", "lengths_Å": {"Ru69–C70": 2.18, "Ru69–C71": 2.18, "Ru69–C72": 2.18, "Ru69–C73": 2.18, "Ru69–C74": 2.18}, "bonded_neighbours_Å": {"Ru69": "10 C at 2.18 to 2.18", "C70": "H75 1.08, C71 1.43, C74 1.43, Ru69 2.18", "C71": "H76 1.08, C70 1.43, C72 1.43, Ru69 2.18", "C72": "H77 1.08, C73 1.43, C71 1.43, Ru69 2.18", "C73": "H78 1.08, C72 1.43, C74 1.43, Ru69 2.18", "C74": "H79 1.08, C73 1.43, C70 1.43, Ru69 2.18"}, "bader_charges_e": {"Ru69": 0.66, "C70": -0.11, "C71": -0.11, "C72": -0.11, "C73": -0.11, "C74": -0.11}, "homo_lumo_gap_eV": {"r²SCAN+rVV10": 4.29}}, {"state": "the adsorbed complex", "is": "a minimum off the path, the lowest that was found with the gas whole, which may lie at another site", "energy_eV": -1.1, "lengths_Å": {"Ru69–C70": 2.18, "Ru69–C71": 2.19, "Ru69–C72": 2.18, "Ru69–C73": 2.17, "Ru69–C74": 2.17, "C80–Ru64": 2.37, "H85–Ru64": 1.96}, "bonded_neighbours_Å": {"Ru64": "H85 1.96, C80 2.37, 9 Ru at 2.59 to 2.72", "Ru69": "10 C at 2.16 to 2.20", "C70": "H75 1.08, C71 1.43, C74 1.43, Ru69 2.18", "C71": "H76 1.08, C72 1.43, C70 1.43, Ru69 2.19", "C72": "H77 1.08, C71 1.43, C73 1.43, Ru69 2.18", "C73": "H78 1.08, C72 1.43, C74 1.43, Ru69 2.17", "C74": "H79 1.08, C70 1.43, C73 1.43, Ru69 2.17", "C80": "H85 1.14, C81 1.45, C84 1.45, Ru69 2.17, Ru64 2.37", "H85": "C80 1.14, Ru64 1.96"}, "bader_charges_e": {"Ru64": 0.06, "Ru69": 0.7, "C70": -0.11, "C71": -0.11, "C72": -0.11, "C73": -0.11, "C74": -0.11, "C80": -0.26, "H85": 0.06, "sum over the atoms from the gas": 0.11}, "work_function_eV": 4.11, "dipole_e_Å": 0.57, "other_bonds_since_the_reactants": "Ru64–C80 and Ru64–H85 formed"}, {"state": "the path's start", "is": "a minimum", "energy_eV": -0.48, "lengths_Å": {"Ru69–C70": 2.39, "Ru69–C71": 2.21, "Ru69–C72": 2.14, "Ru69–C73": 2.16, "Ru69–C74": 2.28, "Ru69–O66": 2.76, "C70–Ru53": 3.78}, "other_bonds_since_the_reactants": "Ru51–Ru69, Ru56–C70, Ru56–H75, Ru62–C81 and Ru62–H86 formed"}, {"state": "saddle 1", "is": "a saddle", "energy_eV": -0.3, "lengths_Å": {"Ru69–C70": 2.73, "Ru69–C71": 2.28, "Ru69–C72": 2.12, "Ru69–C73": 2.25, "Ru69–C74": 2.67, "Ru69–O66": 2.42, "C70–Ru53": 3.65}, "imaginary_wavenumber_per_cm": 83, "bonded_neighbours_Å": {"Ru53": "O67 2.01, 9 Ru at 2.53 to 2.85", "O66": "Ru63 2.00, Ru52 2.01, Ru51 2.03", "Ru69": "8 C at 2.12 to 2.28, Ru51 3.01", "C70": "H75 1.17, C74 1.42, C71 1.47, Ru56 2.25", "C71": "H76 1.08, C72 1.42, C70 1.47, Ru69 2.28", "C72": "H77 1.08, C71 1.42, C73 1.43, Ru69 2.12", "C73": "H78 1.08, C74 1.42, C72 1.43, Ru69 2.25", "C74": "H79 1.08, C70 1.42, C73 1.42"}, "bader_charges_e": {"Ru53": 0.23, "O66": -0.99, "Ru69": 0.77, "C70": -0.19, "C71": -0.12, "C72": -0.1, "C73": -0.12, "C74": -0.04, "sum over the atoms from the gas": 0.27}, "work_function_eV": 3.42, "dipole_e_Å": 0.95, "other_bonds_since_the_reactants": "Ru51–Ru69, Ru56–C70, Ru56–H75, Ru62–C81 and Ru62–H86 formed"}, {"state": "intermediate 1", "is": "a minimum", "energy_eV": -0.4, "lengths_Å": {"Ru69–C70": 3.02, "Ru69–C71": 2.35, "Ru69–C72": 2.12, "Ru69–C73": 2.4, "Ru69–C74": 3.02, "Ru69–O66": 2.14, "C70–Ru53": 3.54}, "other_bonds_since_the_reactants": "Ru51–Ru69, Ru56–C70, Ru56–H75, Ru62–C81 and Ru62–H86 formed"}, {"state": "intermediate 2", "is": "a minimum", "energy_eV": -0.78, "lengths_Å": {"Ru69–C70": 3.48, "Ru69–C71": 2.41, "Ru69–C72": 2.33, "Ru69–C73": 3.28, "Ru69–C74": 3.85, "Ru69–O66": 2.11, "C70–Ru53": 3.54}, "other_bonds_since_the_reactants": "Ru51–Ru69, Ru56–C70 and Ru62–Ru69 formed"}, {"state": "saddle 2", "is": "a saddle", "energy_eV": -0.69, "lengths_Å": {"Ru69–C70": 3.9, "Ru69–C71": 2.88, "Ru69–C72": 2.82, "Ru69–C73": 3.74, "Ru69–C74": 4.31, "Ru69–O66": 2.13, "C70–Ru53": 3.39}, "imaginary_wavenumber_per_cm": 54, "bonded_neighbours_Å": {"Ru53": "O67 2.04, 9 Ru at 2.55 to 2.86", "O66": "Ru63 1.99, Ru51 2.04, Ru52 2.11, Ru69 2.13", "Ru69": "O66 2.13, C84 2.17, C81 2.18, C80 2.18, C82 2.18, C83 2.21, Ru51 2.62, Ru62 2.79", "C70": "H75 1.09, C71 1.45, C74 1.46, Ru56 2.23", "C71": "H76 1.08, C72 1.40, C70 1.45", "C72": "H77 1.07, C71 1.40, C73 1.41", "C73": "H78 1.08, C74 1.38, C72 1.41", "C74": "H79 1.08, C73 1.38, C70 1.46"}, "bader_charges_e": {"Ru53": 0.25, "O66": -1.0, "Ru69": 0.61, "C70": -0.17, "C71": -0.09, "C72": -0.05, "C73": -0.03, "C74": -0.11, "sum over the atoms from the gas": 0.29}, "work_function_eV": 3.79, "dipole_e_Å": 0.75, "other_bonds_since_the_reactants": "Ru51–Ru69, Ru56–C70 and Ru62–Ru69 formed"}, {"state": "the path's end", "is": "a minimum", "energy_eV": -1.01, "lengths_Å": {"Ru69–C70": 4.56, "Ru69–C71": 3.68, "Ru69–C72": 3.42, "Ru69–C73": 4.16, "Ru69–C74": 4.82, "Ru69–O66": 2.03, "C70–Ru53": 3.08}, "bonded_neighbours_Å": {"Ru53": "O67 2.04, C74 2.32, 9 Ru at 2.56 to 2.88", "O66": "Ru63 1.99, Ru51 2.00, Ru69 2.03, Ru52 2.14", "Ru69": "O66 2.03, C82 2.19, C80 2.19, C83 2.20, C84 2.20, C81 2.20, Ru62 2.50, Ru51 2.79, Ru63 2.82", "C70": "H75 1.09, C71 1.41, C74 1.47, Ru56 2.34", "C71": "H76 1.08, C72 1.40, C70 1.41", "C72": "H77 1.08, C73 1.40, C71 1.40", "C73": "H78 1.08, C72 1.40, C74 1.43", "C74": "H79 1.11, C73 1.43, C70 1.47, Ru53 2.32, Ru52 2.41"}, "bader_charges_e": {"Ru53": 0.3, "O66": -0.99, "Ru69": 0.58, "C70": -0.16, "C71": -0.03, "C72": -0.01, "C73": -0.06, "C74": -0.23, "sum over the atoms from the gas": 0.21}, "work_function_eV": 4.0, "dipole_e_Å": 0.64, "other_bonds_since_the_reactants": "Ru51–Ru69, Ru52–C74, Ru53–C74, Ru56–C70, Ru62–Ru69 and Ru63–Ru69 formed"}]}, "structures": {"about": "Positions in Å of the reacting groups and the atoms that hold them, with the vacuum along +z. The slab is periodic in its plane, so two bonded atoms may be printed a cell apart. The minima and saddles are r²SCAN+rVV10's.", "the path's start": "Ru51 -1.26 5.40 12.47; Ru52 -2.73 7.90 12.32; Ru53 -1.43 10.09 12.36; Ru56 -0.01 7.77 12.41; Ru62 -2.69 3.13 12.36; Ru63 -4.16 5.41 12.32; O66 -2.82 6.29 13.43; Ru69 -1.28 5.39 15.53; C70 -0.19 7.29 14.57; C71 0.65 6.46 15.44; C72 0.11 6.46 16.75; C73 -1.12 7.18 16.72; C74 -1.31 7.66 15.39; H75 0.45 8.21 14.02; H76 1.60 6.04 15.16; H77 0.56 5.99 17.62; H78 -1.79 7.36 17.55; H79 -2.15 8.26 15.06; C80 -1.24 3.17 15.59; C81 -2.38 3.47 14.75; C82 -3.26 4.28 15.52; C83 -2.72 4.44 16.83; C84 -1.47 3.73 16.87; H85 -0.41 2.54 15.31; H86 -2.78 2.60 14.08; H87 -4.21 4.68 15.18; H88 -3.18 4.98 17.64; H89 -0.82 3.64 17.73", "saddle 1": "Ru51 -1.26 5.39 12.43; Ru52 -2.72 7.90 12.34; Ru53 -1.43 10.10 12.35; Ru56 -0.02 7.78 12.37; Ru62 -2.70 3.13 12.33; Ru63 -4.15 5.42 12.34; O66 -2.75 6.26 13.50; Ru69 -1.65 5.27 15.41; C70 -0.25 7.45 14.58; C71 0.35 6.36 15.35; C72 -0.26 6.32 16.63; C73 -1.40 7.19 16.57; C74 -1.34 7.91 15.35; H75 0.47 8.24 14.10; H76 1.27 5.87 15.10; H77 0.10 5.79 17.50; H78 -2.09 7.38 17.38; H79 -2.03 8.69 15.06; C80 -1.44 3.13 15.66; C81 -2.59 3.29 14.80; C82 -3.56 4.06 15.51; C83 -3.04 4.36 16.80; C84 -1.74 3.77 16.90; H85 -0.56 2.55 15.42; H86 -2.85 2.47 14.06; H87 -4.52 4.37 15.12; H88 -3.54 4.93 17.56; H89 -1.10 3.77 17.78", "saddle 2": "Ru51 -1.28 5.42 12.33; Ru52 -2.71 7.89 12.42; Ru53 -1.42 10.10 12.37; Ru56 -0.02 7.77 12.32; Ru62 -2.69 3.15 12.30; Ru63 -4.15 5.39 12.37; O66 -2.74 6.12 13.57; Ru69 -2.00 4.45 14.65; C70 -0.11 7.86 14.55; C71 -0.29 6.67 15.36; C72 -1.48 6.82 16.09; C73 -2.11 8.03 15.72; C74 -1.27 8.70 14.84; H75 0.89 8.31 14.58; H76 0.48 5.93 15.53; H77 -1.79 6.23 16.93; H78 -3.05 8.40 16.10; H79 -1.33 9.76 14.66; C80 -1.31 2.74 15.83; C81 -2.54 2.41 15.20; C82 -3.56 3.31 15.67; C83 -2.96 4.18 16.62; C84 -1.57 3.84 16.69; H85 -0.36 2.25 15.67; H86 -2.70 1.57 14.54; H87 -4.59 3.30 15.36; H88 -3.47 4.96 17.15; H89 -0.82 4.35 17.29", "the path's end": "Ru51 -1.27 5.39 12.36; Ru52 -2.72 7.92 12.50; Ru53 -1.42 10.12 12.39; Ru56 -0.03 7.78 12.34; Ru62 -2.70 3.12 12.27; Ru63 -4.14 5.41 12.38; O66 -2.70 6.08 13.58; Ru69 -2.67 4.26 14.49; C70 -0.41 8.23 14.60; C71 -0.72 7.21 15.54; C72 -2.06 7.32 15.92; C73 -2.66 8.36 15.21; C74 -1.66 8.97 14.39; H75 0.57 8.69 14.58; H76 0.00 6.49 15.91; H77 -2.57 6.69 16.63; H78 -3.67 8.72 15.33; H79 -1.69 10.08 14.41; C80 -1.60 2.96 15.89; C81 -2.78 2.28 15.46; C82 -3.90 3.07 15.85; C83 -3.42 4.21 16.56; C84 -1.99 4.14 16.59; H85 -0.59 2.63 15.70; H86 -2.81 1.35 14.92; H87 -4.93 2.84 15.63; H88 -4.04 4.98 16.98; H89 -1.32 4.84 17.05"}, "notes_on_the_results": {"doubts": ["Ru69–C73 parted between intermediate 1 and intermediate 2, where no saddle was located, so the saddles given are those of other parts of the step.", "The path's start lies 0.63 eV above the adsorbed complex. No path up to it was converged, so a higher saddle may lie there. Or a much easier way may start from that complex."]}, "run_times": ["search for the step's paths with the learned potential PET-MAD and D3(BJ) (89 atoms): 4,512 s on 16 vCPUs (Intel Xeon).", "first guesses at the step's saddles with the learned potential PET-MAD and D3(BJ) (89 atoms): 345 s on 16 vCPUs (AMD EPYC).", "searches for saddles and their ends with a learned potential, and not DFT, 3 runs (89 atoms): 47 to 412 s each on one shared H100.", "turning groups about their bonds, with no energies: 3 s on 4 vCPUs (AMD EPYC).", "relaxations with a learned potential, and not DFT, 2 runs (89 atoms): 50 to 80 s each on one shared H100.", "checks of the proposed structures with the learned potential PET-MAD and D3(BJ), 2 runs (89 atoms): 23 to 149 s each on 8 vCPUs (AMD EPYC).", "r²SCAN+rVV10 relaxation in our DFT code, with the learned potential PET-MAD choosing the steps, 9 runs (68 to 89 atoms): 107 to 738 s each on 16 vCPUs (AMD EPYC).", "r²SCAN+rVV10 single point in our DFT code, with a search for lower electronic states, 15 runs (68 to 89 atoms): 871 to 2,041 s each on 16 vCPUs (AMD EPYC, Intel Xeon).", "r²SCAN+rVV10 relaxation of a molecule in our DFT code, with the learned potential PET-MAD choosing the steps (21 atoms): 26 s on 8 vCPUs (AMD EPYC).", "r²SCAN+rVV10 single point of a molecule in our DFT code, with a search for lower electronic states (21 atoms): 69 s on 8 vCPUs (AMD EPYC).", "r²SCAN+rVV10 search for saddles and their ends in our DFT code, with the learned potential PET-MAD choosing the steps (89 atoms): 11,540 s on 16 vCPUs (AMD EPYC).", "search for the lowest product with the learned potential PET-MAD and D3(BJ) (89 atoms): 902 s on 16 vCPUs (AMD EPYC).", "rev-vdW-DF2 single point in our DFT code, with a search for lower electronic states, 2 runs (68 to 89 atoms): 305 to 389 s each on 16 vCPUs (AMD EPYC).", "RPBE single point in our DFT code, with a search for lower electronic states, 2 runs (68 to 89 atoms): 288 to 424 s each on 16 vCPUs (AMD EPYC).", "rev-vdW-DF2 single point of a molecule in our DFT code, with a search for lower electronic states (21 atoms): 86 s on 8 vCPUs (Intel Xeon).", "RPBE single point of a molecule in our DFT code, with a search for lower electronic states (21 atoms): 21 s on 8 vCPUs (AMD EPYC).", "rev-vdW-DF2 single points on 4 structures in our DFT code, with a search for lower electronic states (89 atoms): 2,009 s on 16 vCPUs (AMD EPYC).", "RPBE single points on 4 structures in our DFT code, with a search for lower electronic states (89 atoms): 1,410 s on 16 vCPUs (AMD EPYC).", "r²SCAN+rVV10 force constants by finite differences in our DFT code, 5 runs (68 to 89 atoms): 1,182 to 5,007 s each on 16 vCPUs (AMD EPYC).", "r²SCAN+rVV10 force constants by finite differences in our DFT code (21 atoms): 848 s on 8 vCPUs (Intel Xeon)."]}